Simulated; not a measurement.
{"formula": "Cu6FeGeSe8", "space_group": "F-43m", "property": "Bader charges", "method": {"name": "r²SCAN, with Bader's analysis of the density", "program": "our DFT code", "known_error": "In our tests on over 100 crystals, our DFT code's and VASP's mean charges of an element differed by 0.01 e in the median, and by about 0.3 e at most, in perchlorates, where our DFT code's match a calculation with all the electrons."}, "notes": ["Sites are numbered by element in the order of the structure's list, and are given only where an element's atoms differ by 0.05 e or more.", "A Bader charge is not an oxidation state: in a salt it's usually smaller, and in an alloy it also counts how the atoms share the space.", "Our own script averages the atoms' charges, and gives any maximum of the density on a bond between two like atoms of a non-metal or metalloid to those atoms.", "Electrons between the atoms, as in an electride, count as an atom's unless the density has a maximum there.", "The remaining notes are on the crystal's structure and ground state.", "Without a U, r²SCAN can turn an insulating sulfide or selenide with moments into a metal, as r²SCAN did GaV₄S₈ in our tests, though most such metals had no gap in HSE06 either.", "r²SCAN can give a metal moments that are too large, or that the real one lacks, and can choose the wrong order."], "structure": {"cell": {"a": 11.012}, "sites": [["Cu", "24f", 0.2462, 0, 0], ["Fe", "4c", 0.25, 0.25, 0.25], ["Ge", "4d", 0.75, 0.75, 0.75], ["Se", "16e", 0.126, 0.126, 0.126], ["Se", "16e", 0.6237, 0.6237, 0.6237]], "relaxed_in": "r²SCAN", "starting_structure": "a calculated one, made by putting other elements into a structure from the Materials Project or the Crystallography Open Database and relaxing it with the learned potential PET-OMat"}, "values": {"mean_charges_e": {"Cu": 0.48, "Fe": 1.01, "Ge": 0.97, "Se": -0.61}, "charges_of_unlike_sites_e": {"Se1": -0.64, "Se2": -0.57}, "mean_basin_volumes_Å3": {"Cu": 14.5, "Fe": 13.3, "Ge": 16.4, "Se": 27.1}}, "ground_state": {"method": "r²SCAN", "program": "our DFT code", "energy_above_hull_meV_per_atom": 18, "magnetic_order": "ferromagnetic"}, "run_times": {"this_property": ["Our DFT code, r²SCAN single point with Bader charges (16 atoms, 1,024 k-points, spin-polarised): 1.7 min on 16 vCPUs (Intel Xeon)."]}}